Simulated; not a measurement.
{"formula": "RbIrTeO6", "space_group": "P312", "property": "band gap", "method": {"name": "HSE06, without phonons or spin–orbit coupling", "program": "dft", "known_error": "In our one test on a magnet of a 4d or 5d metal HSE06's gap was about 2 eV wider than the measured one, and in 44 magnetic insulators of 3d metals it missed by 0.7 eV on average."}, "notes": ["Whether the gap is direct is judged in the zone of the magnetic cell, which is twice as large as the crystal's primitive cell and folds its bands.", "HSE06 with spin–orbit coupling isn't set up here for magnets.", "Spin–orbit coupling, which is left out, may change this gap.", "An atomic sphere holds only a third to three quarters of a 4d or 5d ion's spin.", "The remaining notes are on the crystal's structure and ground state.", "The ground state's two gaps alone don't show whether spin–orbit coupling has inverted the bands.", "The magnetic orders were compared without spin–orbit coupling, which is strong on Ir, and can change which is lowest.", "r²SCAN can choose the wrong magnetic order, or give one to a crystal that really has none."], "caution": "Some of these results are doubtful; see the notes after them.", "values": {"band_gap_eV": 1.66, "gap_type": "indirect", "least_direct_gap_eV": 1.81, "band_gap_with_spin_orbit_eV": null, "sizes_of_the_largest_moments_within_atomic_spheres_μB": {"Ir": 0.89, "O": 0.11}}, "structure": {"cell": {"a": 5.235, "c": 6.347}, "sites": [["Rb", "1a", 0, 0, 0], ["Ir", "1d", "1/3", "2/3", 0.5], ["Te", "1f", "2/3", "1/3", 0.5], ["O", "6l", -0.0015, 0.3856, 0.6727]], "relaxed_in": "r²SCAN", "starting_structure": "a calculated one from the Alexandria database"}, "ground_state": {"method": "r²SCAN", "program": "dft", "energy_above_hull_meV_per_atom": 19, "band_gap_eV": 0.53, "band_gap_with_spin_orbit_eV": 0.24, "magnetic_order": "antiferromagnetic", "kind_of_order_is_decided_in_this_method": false}, "notes_on_the_results": {"notes": ["HSE06 can hold up moments and open a false gap in a compound of a 4d or 5d metal that is really a metal, as many ruthenates and molybdates are.", "The remaining notes are on the crystal's structure and ground state.", "The magnetic order is undecided, since the lowest states are too close to rank with confidence.", "By the formula's charges, its Ir has four 5d electrons, and in an octahedron spin–orbit coupling usually leaves such an ion with no moment (J = 0). So the real crystal may well have no moments on Ir, and no order of them. In our tests K₂OsBr₆ and Ba₂YIrO₆ kept their moments even with the coupling, though both are really non-magnetic (Warzanowski et al., doi:10.1103/PhysRevB.108.125120, 2023; and Hammerath et al., arXiv:1707.06027, 2017)."]}, "run_times": {"this_property": ["HSE06 single point with band energies (18 atoms, 32 k-points, bands at 2 k-points, spin-polarised): 1.7 min on 16 vCPUs (Intel Xeon)."]}}